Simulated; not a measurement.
{"formula": "ZnAsF5", "space_group": "C2/c", "property": "elastic stiffness", "method": {"name": "r²SCAN, from the stresses under strains of about 1% with the atoms relaxed, at 0 K", "program": "dft", "known_error": "In our tests of r²SCAN on semiconductors and insulators without moments, the bulk modulus was typically 6% from the measured one (167 crystals), and the shear modulus 4%, mostly too high (57)."}, "notes": ["The constants are the independent ones, in Voigt's notation, with x along a and y in the plane of a and b.", "The first three moduli are a polycrystal's, as Hill's means of Reuss's and Voigt's bounds, and they give the sound speeds and the Debye temperature. The hydrostatic bulk modulus is a single crystal's, in the limit of zero pressure. The minimum conductivity is Cahill's estimate of what vibrations alone would carry in the same solid fully disordered, at high temperature, and isn't the crystal's.", "An elastically stable crystal can still have unstable vibrations.", "The remaining notes are on the crystal's structure and ground state.", "The gap of a halide in r²SCAN is typically 25 to 35% too narrow, by our tests."], "caution": "Some of these results are doubtful; see the notes after them.", "structure": {"cell": {"a": 7.144, "b": 7.391, "c": 7.218, "beta": 102.6}, "sites": [["Zn", "4a", 0, 0, 0], ["As", "4e", 0, 0.441, 0.25], ["F", "4e", 0, 0.9152, 0.25], ["F", "8f", 0.1027, 0.2704, 0.1307], ["F", "8f", 0.2216, 0.4242, 0.4632]], "relaxed_in": "r²SCAN", "starting_structure": "a calculated one from the Alexandria database"}, "values": {"bulk_modulus_GPa": 24.9, "shear_modulus_GPa": 15.6, "young_modulus_GPa": 38.8, "poisson_ratio": 0.24, "elastically_stable": true, "elastic_constants_GPa": {"C11": 47.5, "C12": 15.4, "C13": 18.9, "C22": 41.5, "C23": 14.2, "C33": 79.3, "C44": 17.4, "C55": 35.1, "C66": 7.1, "C15": 29.0, "C25": 2.3, "C35": 5.3, "C46": -2.2}, "density_g_per_cm3": 4.2, "hydrostatic_bulk_modulus_GPa": 20.3, "bulk_modulus_bounds_GPa": [20.3, 29.5], "shear_modulus_bounds_GPa": [11.4, 19.9], "universal_anisotropy_index": 4.2, "bulk_over_shear_modulus": 1.59, "young_moduli_along_x_y_z_GPa": [17.8, 33.2, 68.6], "linear_compressibilities_along_x_y_z_per_TPa": [32.8, 11.9, 4.56], "longitudinal_sound_speed_km_per_s": 3.3, "transverse_sound_speed_km_per_s": 1.93, "mean_sound_speed_km_per_s": 2.14, "debye_temperature_K": 269, "minimum_lattice_thermal_conductivity_W_per_m_K": 0.71}, "ground_state": {"method": "r²SCAN", "program": "dft", "energy_above_hull_meV_per_atom": 96, "magnetic_order": "none"}, "notes_on_the_results": {"notes": ["The crystal is so anisotropic that its polycrystal's moduli are only a rough guide.", "The remaining notes are on the crystal's structure and ground state.", "The crystal's relaxation moved far from the starting structure."]}, "run_times": {"this_property": ["r²SCAN relaxation in a fixed cell for the elastic constants, 9 runs (14 atoms, 96 k-points): from 7 s (1 step) to 17 s (7 steps) on 16 vCPUs (AMD EPYC), summing to 1.9 min."]}}